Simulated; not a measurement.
{"material": "amorphous Si₇₅La₂₅ oxynitride with 67% N", "nominal_atomic_percent": {"La": 10.4, "N": 39.14, "O": 19.28, "Si": 31.19}, "how_its_cells_were_made": "The learned potential PET-MAD-S 1.6 cooled 6 melts of about 100 atoms (starting temperature 3600 to 4100 K) at 79 to 89 K/ps, with its pressure corrected to DFT's, to 45% of their starting temperature, and then to 300 K in a few ps. VASP, in r²SCAN+rVV10 without spin, then relaxed each glass's atoms and volume at 0 K. Springs kept the hot anions from pairing. So fast a quench leaves more disorder than a real glass has, and the composition may really crystallise or unmix.", "cell": "Number 3 of 6. One cell's values scatter about the glass's.", "atoms_in_the_cell": {"La": 10, "N": 40, "O": 19, "Si": 32}, "structure": {"method": "A learned potential's quench, last relaxed in r²SCAN+rVV10 by our DFT code.", "cubic_cell_side_angstrom": 10.936, "positions_angstrom": {"La": [[1.44, 6.28, 10.11], [6.35, 0.09, 1.61], [6.22, 4.25, 2.58], [2.34, 8.65, 1.63], [8.87, 2.3, 8.83], [9.8, 7.82, 2.68], [8.66, 9.94, 10.06], [0.44, 3.9, 6.33], [2.88, 2.99, 1.82], [2.66, 6.91, 5.65]], "N": [[6.95, 2.44, 4.77], [9.03, 0.25, 1.49], [7.18, 0.8, 10.23], [1.92, 4.87, 4.73], [5.06, 7.32, 4.86], [2.99, 3.25, 8.23], [1.32, 3.85, 10.73], [8.53, 0.07, 5.07], [7.42, 3.99, 7.34], [10.46, 7.38, 9.52], [4.92, 2.79, 6.12], [4.31, 5.63, 6.87], [8.45, 7.59, 0.6], [9.48, 6.11, 6.99], [3.42, 0.68, 7.21], [8.85, 8.16, 4.88], [4.38, 9.1, 2.8], [0.26, 10.68, 6.0], [0.12, 10.0, 3.11], [3.82, 10.15, 9.8], [8.32, 5.54, 9.39], [4.7, 2.73, 3.2], [0.54, 3.98, 2.5], [8.36, 8.34, 8.25], [1.22, 10.08, 8.61], [10.46, 6.1, 4.34], [9.35, 2.34, 3.31], [6.51, 3.47, 10.36], [2.77, 9.31, 6.82], [6.13, 6.15, 0.03], [4.67, 0.34, 4.64], [2.09, 1.22, 10.12], [3.32, 0.26, 1.7], [10.34, 5.66, 0.6], [3.75, 7.56, 10.78], [0.1, 8.01, 6.77], [9.56, 2.17, 6.09], [0.57, 9.97, 0.44], [6.14, 9.01, 0.22], [2.44, 10.35, 4.39]], "O": [[6.83, 9.36, 3.69], [5.39, 1.89, 8.51], [0.5, 1.47, 1.81], [1.9, 5.65, 7.87], [10.32, 0.85, 9.94], [9.56, 3.03, 0.66], [6.79, 6.65, 7.05], [3.9, 5.25, 9.6], [5.54, 8.45, 8.57], [0.92, 1.67, 4.28], [4.04, 5.05, 1.29], [6.32, 4.94, 5.1], [1.36, 6.71, 2.57], [6.72, 9.28, 6.3], [0.37, 2.84, 8.43], [6.36, 7.2, 2.4], [7.22, 2.27, 1.81], [4.66, 1.64, 0.07], [9.1, 0.12, 7.83]], "Si": [[4.42, 5.99, 0.03], [0.75, 0.04, 10.01], [8.53, 1.8, 4.75], [3.44, 10.64, 5.79], [3.75, 10.6, 3.26], [6.49, 3.54, 6.03], [8.79, 1.93, 1.69], [0.94, 9.49, 7.01], [9.91, 7.08, 5.59], [4.85, 8.75, 10.07], [5.21, 1.97, 4.61], [9.84, 7.56, 7.99], [3.45, 0.51, 10.93], [1.67, 2.8, 9.4], [5.6, 8.2, 3.53], [2.91, 10.34, 8.29], [9.35, 6.56, 10.51], [6.79, 7.57, 0.81], [6.94, 4.96, 10.13], [8.03, 5.5, 7.64], [6.86, 8.32, 7.6], [7.8, 9.47, 5.04], [9.65, 0.46, 6.37], [3.39, 4.94, 8.06], [10.86, 4.09, 0.81], [0.88, 5.42, 3.54], [10.71, 10.86, 1.68], [4.16, 2.19, 7.52], [0.08, 2.42, 3.1], [0.82, 10.87, 4.39], [5.56, 6.16, 5.92], [5.99, 1.92, 10.01]]}}, "density": {"method": "The volume that VASP's r²SCAN+rVV10 gave after the learned potential's quench.", "known_error": "It was 4% from the measured density (root mean square) in 45 oxide glasses and dense films.", "g_per_cm3": 4.0}, "thermal_conductivity": {"method": "Calculated by the harmonic theory of Allen and Feldman, in r²SCAN+rVV10 without spin, by our plane-wave PAW DFT code. That relaxed the cell's atoms again at its volume, to 0.003 eV/Å, and found its force constants by perturbation theory, at 500 eV and Γ. They were interpolated to 4×4×4 wavevectors, with the long-ranged forces of the Born charges. A mode's diffusivity sums its couplings to the others by the heat flux, and we gave that sum's delta function a Gaussian's standard deviation of 1.5 meV, which is four spacings of the lower half of the modes. The modes have Bose–Einstein statistics, and the structure is frozen at every temperature. Anharmonicity, the long free paths of sound waves, any electrons' heat and a film's interfaces are left out.", "known_error": "It usually reads low, and it failed its check on films. For about 55 bulk oxide glasses at room temperature, it gave a median 0.8 of the measured value, and 0.65 to 1.1 for eight in ten. About a quarter of those were measured as diffusivities, which we multiplied by our own heat capacities. For 19 oxide and nitride films the median was 0.8 too, but that range was 0.5 to 1.6, and it predicted the changes between one laboratory's films no better than assuming none. In–Zn and In–Ga–Zn oxides read 0.45 to 0.75, and no oxide of Hf or Zr could be checked. Other temperatures are nearly unchecked, and the cold values can be much lower still, as Si₃N₄'s was at 100 K.", "at_300_k_w_per_m_k": 0.85, "along_x_y_and_z_at_300_k_w_per_m_k": [0.786, 0.816, 0.949], "by_temperature_w_per_m_k": {"100 K": 0.345, "150 K": 0.527, "200 K": 0.667, "250 K": 0.772, "300 K": 0.85, "400 K": 0.956, "500 K": 1.02, "600 K": 1.06}}, "dielectric_response": {"method": "Perturbation theory in r²SCAN+rVV10 by our DFT code, on a shifted 2×2×2 mesh, with the ions' part from the harmonic modes at Γ. One soft mode can dominate that part in a cell.", "known_error": "These weren't themselves checked against measurements. In 356 oxide cells both constants were a median 2% above those of a method in VASP, whose static constant erred by about 25% against measured oxides. That one was 1.6 to 1.8 times too high for five of nine films with much La or Zr, and only 0.4 to 0.6 of the four highest measured constants, those of Nb₂O₅, SrTa₂O₆, LaLuO₃ and a bismuth borate.", "electronic_dielectric_constant": 4.11, "static_dielectric_constant": 12.8, "mean_born_charges_e": {"La": 3.98, "N": -2.55, "O": -2.2, "Si": 3.25}}, "run_times": ["r²SCAN+rVV10 relaxation, perturbation theory with a field and Allen–Feldman sums in our DFT code (101 atoms): 425 s on 16 vCPUs (AMD EPYC)."]}